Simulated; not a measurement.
{"formula": "Na2BaSiO4", "space_group": "I-42m", "property": "spin–orbit splittings at the band edges", "method": {"name": "r²SCAN with spin–orbit coupling", "program": "dft", "known_error": "In our tests on 11 semiconductors with no atom heavier than tellurium, r²SCAN's split-off energies were typically 5% under the measured ones (in Carrier and Wei, arXiv:cond-mat/0403409), while its gaps are usually too narrow, and its spin splittings have had only one test against measurement (Sakano et al., arXiv:1205.3005)."}, "notes": ["The bands, and so the gap, were made self-consistent with spin–orbit coupling, with no atom moved.", "Coordinates of k are in the reciprocal axes of the conventional cell.", "The remaining notes are on the crystal's structure and ground state.", "The gap in r²SCAN is typically 20 to 30% too narrow, by our tests."], "structure": {"cell": {"a": 5.681, "c": 6.968}, "sites": [["Na", "4d", 0, 0.5, 0.25], ["Ba", "2a", 0, 0, 0], ["Si", "2b", 0, 0, 0.5], ["O", "8i", 0.169, 0.169, 0.366]], "relaxed_in": "r²SCAN", "starting_structure": "a calculated one from the Alexandria database"}, "values": {"r²SCAN_gap_without_the_coupling_eV": 4.72, "r²SCAN_gap_with_the_coupling_eV": 4.73, "valence_top_at": "zone-boundary point k = (0, 0, 1)", "conduction_bottom_at": "Γ", "valence_spin_splitting_meV": 0, "valence_spin_splitting_coefficient_α_eV_Å": "under 0.05", "conduction_spin_splitting_meV": 0, "conduction_spin_splitting_coefficient_α_eV_Å": "under 0.05"}, "ground_state": {"method": "r²SCAN", "program": "dft", "energy_above_hull_meV_per_atom": 32, "magnetic_order": "none"}, "notes_on_the_results": {"notes": ["Without the coupling, the valence edge at the zone-boundary point k = (0, 0, 1) has three levels within 240 meV. With it, the second pair of levels there lies 236 meV lower than the first, and the third 244 meV lower. The closest fit to one threefold level has a split-off energy of 12 meV. That doesn't count as a value, since unrelated levels can fit so small an energy by chance.", "Without the coupling, the conduction edge isn't a threefold level that lies clear of the other bands, so it gets no split-off energy.", "Spins at the valence edge: the band's two branches lie within 1 meV of each other. Near the zone-boundary point k = (0, 0, 1) they have no splitting that is linear in k, or one with a coefficient under 0.05 eV Å. The fit gives about 0.005, which is too small to be resolved here.", "Spins at the conduction edge: the band's two branches lie within 1 meV of each other. Near Γ they have no splitting that is linear in k, or one with a coefficient under 0.05 eV Å."]}, "run_times": {"this_property": ["r²SCAN+SOC single point with band energies (8 atoms, 72 k-points, with a search for the band edges over many further k-points): 16 s on 16 vCPUs (Intel Xeon)."]}}